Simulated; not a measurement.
{"step": "H in the O vacancy + H on a nearby anion → the vacancy + H₂, in a cell of charge +2", "site": "a vacancy of O", "place": "2.0 Å into the amorphous Al₂O₃ from interface 1, the upper cation-terminated (001) face of In₀.₅Ga₀.₅As under Al₂O₃", "stack": "Al₂O₃ on cation-terminated In₀.₅Ga₀.₅As(001)", "series": ["the reactions of one O vacancy (at O184, a vacancy of O) in a stack of Al₂O₃ on cation-terminated In₀.₅Ga₀.₅As(001), by the reagent", "the step H in the O vacancy + H on a nearby anion → the vacancy + H₂, in a cell of charge +2, at the O vacancy of amorphous Al₂O₃ in a stack of Al₂O₃ on cation-terminated In₀.₅Ga₀.₅As(001), by its depth at interface 1, the upper cation-terminated (001) face of In₀.₅Ga₀.₅As under Al₂O₃"], "model": "The clean cell has 262 atoms and is 11.8 × 11.7 Å in the plane. It repeats 19 Å of In₀.₅Ga₀.₅As and 13 Å of amorphous Al₂O₃, with no vacuum. The cell is a periodic stack of 19 Å of In₀.₅Ga₀.₅As(001), at its own r²SCAN lattice in the plane, and 13 Å of amorphous Al₂O₃, of about 3.2 g/cm³. The alloy is ordered, with In and Ga in alternate planes that are normal to the interface. The channel's two faces have 19 In–O, 14 Ga–O and 2 Ga–H bonds. The film has just enough oxygen to close every shell. The learned potentials NEP89 and PET-MAD melted the film and cooled it over about 140 ps, with restraints that kept the faces' chosen bonds, the layers and a small dipole, and kept it from crystallising. It was chosen from several such quenches for a clean gap and a weak field in the channel, in r²SCAN. r²SCAN made and undid 12 defects in it, to let it settle, and relaxed its atoms and its period. A real interface has many local structures, and this is only one model. The disorder of so small a cell leaves a built-in field of about 0.5 V/nm in the film, in HSE06, which shifts its levels with depth.", "method": "Plane-wave PAW DFT in our DFT code, with waves that fade out about a cutoff of 510 eV and end at 561, the one k-point (¼, ¼, ¼) and 0.01 eV of Gaussian smearing. A model of springs sketched routes for this step, with its possible partners and the sides from which they meet. A learned potential followed those, and proposed 4 routes. The meta-GGA r²SCAN took a single point at each one's top, and relaxed the ends of each, with all atoms free in a fixed lattice. It ran a climbing-image nudged elastic band of five inner images on 3 of them, and the one with about the lowest top is given, with a preference for the named bonds and for low ends. The screened hybrid HSE06 then relaxed that route's ends and band again. The values in the double range-separated hybrid HISS are single points on HSE06's structures. A charge's periodic images are removed by this study's own solution of Komsa and Pasquarello's model for layered dielectrics. A band edge is the bulk's in the same functional, lined up by the potential in its layer. Every functional's start, top and end were solved with a search for lower electronic states. This is one step at one site of one model, and another mechanism can be lower. The energies have no vibrations, tunnelling or temperature.", "known_errors": "Against 10 measured activation energies of H₂'s reaction with dangling bonds and of the H's loss, with zero-point terms, HSE06 was 0.35 eV off on average (16% of their size). That missed our marks, but beat predicting no change between like cases. The others' mean misses were: HISS 0.36 eV (17%), r²SCAN 0.39 eV (18%). At the Si and Ge of a channel, its barriers counted from H₂ in the gas were on average 0.33 eV too low (21%), and its energies to free an H atom 0.48 eV too high (18%). Some of the measured barriers count from H₂ dissolved in the oxide, which could move that first error by 0.1 eV (6%) either way. Those are all in Si, SiGe, SiC or SiO₂, and no other material's, passivant's or step's energy was checked. In 162 cases drawn at random, a wider search from another seed found a top over 0.1 eV lower in r²SCAN for 11, by up to 1.05 eV (65% of its barrier). In 124 cases, VASP's r²SCAN barrier on the same structures differed by 0.01 eV on average (0.9%).", "conventions": "The reaction energy is the end's less the start's. Each is this route's own local minimum, with the reactants or the products side by side, and their lowest form can lie well under it. Atoms keep their numbers in the clean stack, but for added ones and the site's own H, which follow those, and z runs across the layers. Each near atom is given in one periodic image, so a bond may cross the cell's edge. An IAO charge is an atom's charge in our DFT code's intrinsic atomic orbitals. This thin cell's gap is wider than the bulk's, so it can hold a carrier on atoms that it would leave in a thick layer.", "bonds_in_HSE06": {"broken": ["O162–H264", "Al202–H263", "Al207–H263"], "formed": ["O162–Al246", "O192–Al202", "O209–Al233", "H263–H264"]}, "barrier_eV": {"HSE06": 1.59, "HISS": 1.72, "r²SCAN": 1.5}, "reverse_barrier_eV": {"HSE06": 0.95, "HISS": 0.96, "r²SCAN": 0.92}, "reaction_energy_eV": {"HSE06": 0.65, "HISS": 0.75, "r²SCAN": 0.58}, "agreement_of_the_functionals": {"spread_of_the_barrier": "0.22 eV, or 14% of HSE06's barrier", "all_give_the_reaction_energy_one_sign": true}, "paths": {"HSE06": {"distance_along_it_angstrom": [0.0, 1.16, 2.26, 3.22, 4.22, 5.23, 6.16], "uncorrected_energy_eV": [0.0, 0.66, 1.6, 1.1, 0.78, 0.68, 0.66], "lengths_angstrom": {"In99–H263": [3.37, 3.17, 3.02, 2.98, 3.18, 3.54, 4.19], "O162–Al246": [2.67, 2.74, 2.77, 2.34, 2.09, 2.1, 2.12], "O162–H264": [0.98, 0.98, 1.52, 2.04, 2.36, 2.84, 3.36], "O192–Al202": [2.97, 3.06, 2.86, 2.04, 1.9, 1.89, 1.9], "Al202–H263": [1.59, 1.59, 1.82, 2.49, 2.98, 3.38, 3.83], "Al207–H263": [1.75, 2.19, 2.71, 2.77, 2.88, 3.12, 3.34], "O209–Al233": [2.66, 2.44, 2.28, 2.23, 2.15, 2.13, 2.13], "H263–H264": [2.54, 1.56, 0.82, 0.75, 0.75, 0.75, 0.75]}}, "r²SCAN": {"distance_along_it_angstrom": [0.0, 1.21, 2.28, 3.41, 4.27, 5.35, 6.28], "uncorrected_energy_eV": [0.0, 0.69, 1.5, 0.91, 0.7, 0.62, 0.59], "lengths_angstrom": {"In99–H263": [3.39, 3.13, 3.02, 3.0, 3.15, 3.74, 4.3], "O162–Al246": [2.65, 2.73, 2.72, 2.2, 2.08, 2.1, 2.12], "O162–H264": [0.98, 0.98, 1.56, 2.12, 2.39, 2.98, 3.4], "O192–Al202": [2.98, 3.04, 2.85, 1.96, 1.9, 1.9, 1.9], "Al202–H263": [1.59, 1.58, 1.83, 2.62, 2.96, 3.39, 3.89], "Al207–H263": [1.74, 2.25, 2.71, 2.77, 2.91, 3.01, 3.36], "O209–Al233": [2.65, 2.4, 2.26, 2.19, 2.14, 2.13, 2.13], "H263–H264": [2.55, 1.52, 0.82, 0.75, 0.75, 0.75, 0.75]}}}, "hydrogen's_vibrations_in_r²SCAN": {"moving_atoms_with_all_others_held": ["H263", "H264"], "harmonic_modes_per_cm": {"start": [645, 688, 983, 987, 2150, 3316], "top": ["281i", 434, 641, 1079, 1218, 3219], "end": [141, 165, 230, 243, 318, 4362]}, "zero_point_energy_to_add_eV": {"barrier": {"H": -0.135, "D": -0.095}, "reverse_barrier": {"H": 0.07, "D": 0.05}, "reaction_energy": {"H": -0.205, "D": -0.145}}}, "rates": {"about": "Estimates as (kT/h) exp(−barrier/kT), with any zero-point term above, and with no entropy or tunnelling. They are for atoms that already lie as at that end, so the supply of a reactant isn't in them. A barrier under 0.15 eV has none, nor has a path with no top between its ends, or an end that is held or that lies over a dip. The isotope ratio is from the harmonic partition functions of the modes above. An error of 0.1 eV is a factor of 18 at 125 °C, and of 6 at 400 °C.", "forward at 125 °C": {"log10_per_second": {"HSE06": -5.5, "HISS": -7.1, "r²SCAN": -4.4}, "spread_in_decades": 2.7, "rate_over_that_with_D_for_every_moving_H": 3.1}, "forward at 400 °C": {"log10_per_second": {"HSE06": 2.3, "HISS": 1.3, "r²SCAN": 2.9}, "spread_in_decades": 1.6, "rate_over_that_with_D_for_every_moving_H": 2.0}, "reverse at 125 °C": {"log10_per_second": {"HSE06": 0.0, "HISS": -0.1, "r²SCAN": 0.4}, "spread_in_decades": 0.5, "rate_over_that_with_D_for_every_moving_H": 1.3}, "reverse at 400 °C": {"log10_per_second": {"HSE06": 5.5, "HISS": 5.4, "r²SCAN": 5.7}, "spread_in_decades": 0.3, "rate_over_that_with_D_for_every_moving_H": 1.5}}, "electrons_in_HSE06": {"gap of In₀.₅Ga₀.₅As, eV": 0.52, "start": {"iao_charges": {"H263": -0.28, "H264": 0.39, "Al202": 1.26, "Al207": 1.32, "In99": 0.97, "O162": -0.77}}, "top": {"iao_charges": {"H263": -0.08, "H264": 0.17, "Al202": 1.34, "Al207": 1.37, "In99": 0.97, "O162": -0.9}}, "end": {"iao_charges": {"H263": 0.0, "H264": 0.01, "Al202": 1.35, "Al207": 1.38, "In99": 0.98, "O162": -0.89}}}, "ends_in_HSE06": {"start": [{"atom": "H263", "bonds_angstrom": {"Al202": 1.593, "Al207": 1.747}, "bond_angles_degrees": [146.7]}, {"atom": "H264", "bonds_angstrom": {"O162": 0.976}}, {"atom": "Al202", "bonds_angstrom": {"H263": 1.593, "O155": 1.752, "O111": 1.754, "O171": 1.802}, "bond_angles_degrees": [102.0, 102.5, 103.2, 103.6, 112.7, 129.7]}, {"atom": "Al207", "bonds_angstrom": {"H263": 1.747, "O141": 1.749, "O136": 1.776, "O209": 1.782, "O162": 1.899}}, {"atom": "In99", "bonds_angstrom": {"O105": 2.065, "O111": 2.137, "O137": 2.173, "As89": 2.491}, "bond_angles_degrees": [83.9, 86.4, 112.9, 113.9, 120.0, 125.5]}, {"atom": "O162", "bonds_angstrom": {"H264": 0.976, "Al143": 1.813, "Al207": 1.899}, "bond_angles_degrees": [107.9, 116.6, 117.6]}], "end": [{"atom": "H263", "bonds_angstrom": {"H264": 0.746}}, {"atom": "H264", "bonds_angstrom": {"H263": 0.746}}, {"atom": "Al202", "bonds_angstrom": {"O155": 1.758, "O111": 1.784, "O171": 1.797, "O192": 1.899}, "bond_angles_degrees": [81.2, 99.0, 99.2, 103.4, 137.9, 144.8]}, {"atom": "Al207", "bonds_angstrom": {"O141": 1.735, "O162": 1.747, "O136": 1.755, "O209": 1.786}, "bond_angles_degrees": [89.4, 92.3, 105.8, 110.6, 119.6, 136.9]}, {"atom": "In99", "bonds_angstrom": {"O105": 2.056, "O111": 2.15, "O137": 2.204, "As89": 2.522}, "bond_angles_degrees": [80.6, 87.4, 108.7, 115.7, 118.8, 125.2]}, {"atom": "O162", "bonds_angstrom": {"Al207": 1.747, "Al143": 1.76, "Al246": 2.115}, "bond_angles_degrees": [87.0, 120.9, 130.9]}]}, "near_atoms_in_HSE06_angstrom": {"start": {"H264": [-0.31, 1.08, -1.18], "H263": [0.37, -0.26, 0.87], "O162": [0.06, 1.6, -0.43], "Al207": [-0.55, 1.17, 1.32], "Al202": [0.78, -1.75, 1.25], "Al143": [1.86, 1.7, -0.67], "O238": [2.54, 1.03, 0.77], "O136": [-1.66, 0.18, 2.28], "O105": [1.94, 0.67, -2.05], "O111": [1.03, -2.51, -0.31], "In99": [1.86, -1.39, -1.93], "O155": [-0.66, -2.33, 2.07], "O141": [0.68, 1.95, 2.29], "O171": [2.46, -1.57, 1.88], "O209": [-1.91, 2.3, 1.14], "Al234": [3.43, -0.44, 0.9], "As96": [-1.17, 0.22, -3.45], "Al181": [-1.33, -1.17, 3.36], "O137": [3.6, -1.25, -0.63], "Al246": [-1.66, 3.59, -0.03], "Al174": [-3.09, 1.34, 2.27], "H114": [-1.98, -3.54, -1.13], "O259": [0.21, -0.86, 4.21], "O109": [0.0, 4.27, -0.21], "Ga104": [-2.86, 1.86, -2.81], "Al147": [-1.28, -3.97, 1.75], "Al145": [1.43, -4.25, -0.09], "O231": [-0.1, -4.77, 0.59], "Al226": [0.29, 3.08, 3.65], "O192": [1.88, -3.48, 3.41], "Al252": [3.38, -3.17, 2.29], "Al168": [1.47, -2.12, 4.56], "O134": [2.87, -4.3, 0.93], "As89": [2.24, -2.78, -3.97], "Al233": [-2.63, 4.34, 2.68]}, "top, those over 0.1 Å from the start": {"H264": [0.0, 0.0, 0.0], "H263": [-0.19, -0.79, 0.16], "O162": [0.02, 1.52, -0.15], "Al207": [-0.63, 1.55, 1.46], "Al202": [0.81, -1.92, 1.18], "Al143": [1.69, 1.7, -0.59], "O136": [-1.63, 0.32, 2.25], "O105": [1.86, 0.66, -1.99], "O111": [1.09, -2.6, -0.38], "O141": [0.69, 1.99, 2.49], "O209": [-2.06, 2.57, 1.26], "Al181": [-1.33, -1.07, 3.34], "Al246": [-1.72, 3.68, -0.08], "Al226": [0.36, 3.21, 3.77]}, "end, those over 0.1 Å from the start": {"H264": [-1.97, -0.89, -0.78], "H263": [-2.08, -1.11, -0.08], "O162": [-0.1, 1.82, -0.13], "Al207": [-0.64, 1.46, 1.49], "Al202": [1.07, -2.34, 1.71], "Al143": [1.61, 1.76, -0.55], "O238": [2.39, 0.99, 0.84], "O105": [1.78, 0.69, -1.92], "O111": [1.14, -2.49, -0.07], "In99": [1.73, -1.36, -1.8], "O141": [0.67, 1.9, 2.54], "O171": [2.65, -1.53, 1.98], "O209": [-2.05, 2.54, 1.34], "Al246": [-1.46, 3.45, -0.1], "Al174": [-3.17, 1.37, 2.33], "O109": [0.11, 4.37, -0.27], "O231": [-0.04, -4.7, 0.63], "Al226": [0.34, 3.17, 3.78], "O192": [1.65, -3.33, 3.23], "Al252": [3.63, -3.17, 2.22], "As89": [2.17, -2.72, -3.88], "Al233": [-2.55, 4.21, 2.57]}}, "other_routes_in_r²SCAN": ["Its top lies 0.09 eV over the given one's.", "Its top lies 0.11 eV over the given one's."], "run_times": ["r²SCAN relaxation in our DFT code (262 atoms): 176 s on 16 vCPUs (AMD EPYC).", "r²SCAN single point with a search for lower states in our DFT code, 4 runs (262 to 263 atoms): 114 to 278 s each on 32 vCPUs (AMD EPYC, Intel Xeon).", "sketches of the reaction's routes from a model of springs: 3 s on 2 vCPUs (AMD EPYC).", "searches for saddles and their ends with a learned potential, and not DFT (263 atoms): 66 s on one shared H100.", "r²SCAN single point in our DFT code, 4 runs (263 atoms): 69 to 145 s each on 16 vCPUs (AMD EPYC, Intel Xeon).", "r²SCAN relaxation of a reaction's end in our DFT code, 8 runs (263 atoms): 164 to 411 s each on 16 vCPUs (AMD EPYC, Intel Xeon, Intel Xeon 6975P-C).", "r²SCAN elastic band in our DFT code, 3 runs (263 atoms): 1,153 to 1,594 s each on 32 vCPUs (AMD EPYC, Intel Xeon).", "HSE06 relaxation in our DFT code (262 atoms): 330 s on 32 vCPUs (AMD EPYC).", "HSE06 single point with a search for lower states in our DFT code (262 atoms): 55 s on one H200.", "HSE06 relaxation of a reaction's end in our DFT code, 2 runs (263 atoms): 257 to 658 s each on 32 vCPUs (AMD EPYC, Intel Xeon).", "HSE06 elastic band in our DFT code (263 atoms): 175 s on one H100.", "HSE06 single point with a search for lower states in our DFT code, 3 runs (263 atoms): 54 to 56 s each on one H100.", "HISS single point with a search for lower states in our DFT code, 4 runs (262 to 263 atoms): 68 to 74 s each on one H100.", "r²SCAN displacements of hydrogen in our DFT code, 3 runs (263 atoms): 1,091 to 2,085 s each on 16 vCPUs (Intel Xeon)."]}